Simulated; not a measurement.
{"formula": "Ag2P2O7", "space_group": "C2/c", "property": "relaxed structure and formation energy", "method": {"name": "r²SCAN", "program": "dft", "known_error": "On oxides and halides in our tests, it missed measured formation enthalpies by 0.07 eV per atom and volumes by 1% on average. Its competing phases and elements may have used any of our builds. Put on one zero, their energies agreed within 0.13 meV per atom in nine of ten, but about one magnetic run in fifty ended in another state."}, "notes": ["A learned potential took the relaxation's first steps, and DFT finished it. No distortion of lower symmetry was looked for, except any that an order of spins or orbitals brings, so the crystal may be unstable against one.", "The hull is built from a list of measured and predicted phases of these elements, in the same method. Most of those were relaxed by a learned potential and then loosely by DFT, which in a few left the potential's cell as it was.", "In our tests the cohesive energies of 22 transition metals missed by 0.4 eV per atom on average, and a compound carries its elements' errors in proportion.", "A label such as Ag1 counts that element's sites, in the structure's order.", "The formation energy is relative to fcc Ag, black P (measured enthalpies usually start from red P or else from white P, which lies higher) and O₂ molecules.", "r²SCAN can choose the wrong magnetic order, or give one to a crystal that really has none."], "caution": "Some of these results are doubtful; see the notes after them.", "structure": {"cell": {"a": 13.695, "b": 5.066, "c": 8.607, "beta": 97.22}, "sites": [["Ag", "4a", 0, 0, 0], ["Ag", "4c", 0.25, 0.25, 0], ["P", "8f", 0.1069, 0.3888, 0.2622], ["O", "4e", 0, 0.5317, 0.25], ["O", "8f", 0.1101, 0.2701, 0.0963], ["O", "8f", 0.1117, 0.1819, 0.3896], ["O", "8f", 0.1829, 0.3958, 0.7847]], "relaxed_in": "r²SCAN", "before_relaxation": {"source": "a guess, made by putting other elements into another crystal's structure, and relaxing or resizing it with learned potentials", "space_group": "C2/c", "cell": {"a": 13.741, "b": 5.14, "c": 8.583, "beta": 97.71}, "sites": [["Ag", "4a", 0, 0, 0], ["Ag", "4c", 0.25, 0.25, 0], ["P", "8f", 0.1065, 0.3787, 0.2601], ["O", "4e", 0, 0.521, 0.25], ["O", "8f", 0.1094, 0.2688, 0.0912], ["O", "8f", 0.1107, 0.1655, 0.3823], ["O", "8f", 0.1837, 0.413, 0.7857]]}}, "values": {"formation_energy_eV_per_atom": -1.571, "energy_above_hull_meV_per_atom": 0, "cohesive_energy_eV_per_atom": 4.52, "band_gap_eV": 0.59, "gap_is_direct": false, "least_direct_gap_eV": 0.67, "density_g_per_cm3": 4.37, "volume_Å3_per_atom": 13.46, "magnetic_order": "ferrimagnetic", "kind_of_order_is_decided_in_this_method": true, "net_moment_μB_per_formula_unit": 0.0, "dimensions_of_bonding": 3, "is_polar": false, "nearest_neighbours_Å": {"P–O": 1.5, "Ag–O": 2.1}, "neighbours": {"Ag1": "4 O (2 at 2.11 and 2 at 2.13 Å) [AgO₄ square, angles 86 to 94°]", "Ag2": "6 O (2 at 2.10, 2 at 2.18 and 2 at 2.97 Å) [AgO₄ square; 2 more O at 3.26 Å]", "P": "4 O at 1.50 to 1.62 Å", "O1": "2 P at 1.62 Å (127° apart)", "O2": "1 P at 1.55 Å and 2 Ag at 2.13 and 2.18 Å", "O3": "1 P at 1.51 Å and 2 Ag at 2.11 and 2.97 Å", "O4": "1 P at 1.50 Å and 1 Ag at 2.10 Å (P–O–Ag 126°)"}, "shortest_distances_of_other_pairs_Å": {"Ag–P": 3.21, "Ag–Ag": 3.65}, "lowest_mixture_of_other_formulas": [{"formula": "Ag3P2O7", "space_group": "C2/c", "share_of_atoms": 0.545, "formation_energy_eV_per_atom": -1.503, "structure_is_from": "OQMD"}, {"formula": "AgP2O6", "space_group": "C2/c", "share_of_atoms": 0.409, "formation_energy_eV_per_atom": -1.801, "structure_is_from": "OQMD"}, {"formula": "O2", "space_group": "C2/m", "share_of_atoms": 0.045, "formation_energy_eV_per_atom": -0.028, "structure_is_from": "the Materials Project"}], "energy_above_that_mixture_meV_per_atom": -13}, "notes_on_the_results": {"notes": ["Through its 4 O, Ag1 shares edges with 2 Ag, and corners with 4 P. Through its 6 O, Ag2 shares edges with 2 Ag, and corners with 6 P. Through its 4 O, P shares corners with 5 Ag and 1 P (P–O–P 127°).", "Another structure of this formula, one built by analogy with a form of Cu₂P₂O₇, in space group C2/m, lies 9 meV per atom above the crystal.", "Its opposed Ag moments are equal, as in an antiferromagnet, and it counts as ferrimagnetic only because no symmetry relates their sites.", "The band gap runs from the top of the valence bands at a point near k = (0, 0.17, 0) in the spin of the positive moments to the bottom of the conduction bands at the zone-boundary point k = (1, 0, 0) in the other. The least direct gap within one spin lies at the zone-boundary point k = (1, 0, 0). Here k is in the reciprocal axes of the conventional cell.", "Without a U, the gap in r²SCAN of a compound with moments on an open d shell can be several times too narrow."]}, "run_times": {"relaxation_and_ground_state": ["The learned potential PET-MAD, first guess at the structure, which DFT may not use (22 atoms): 16 s on 4 vCPUs (Intel Xeon).", "r²SCAN single point (22 atoms, 36 k-points, spin-polarised): 20 s on 4 vCPUs (AMD EPYC).", "r²SCAN single point, 24 runs: from 10 s (22 atoms, 108 k-points, light settings) to 79 s (44 atoms, 60 k-points, spin-polarised, light settings) on 16 vCPUs (AMD EPYC), summing to 11 min.", "r²SCAN relaxation, 3 runs (spin-polarised): from 17 s (22 atoms, 72 k-points, 6 steps) to 52 s (44 atoms, 40 k-points, 6 steps) on 16 vCPUs (AMD EPYC), summing to 1.9 min.", "r²SCAN single point with band energies, 2 runs (22 atoms, 162 k-points, spin-polarised): 23 s (bands at 22 k-points) and 39 s (bands at 156 k-points) on 16 vCPUs (AMD EPYC).", "Together these used 3.7 vCPU-hours."]}}